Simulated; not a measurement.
{"formula": "Co2PaO6", "space_group": "P-31m", "property": "electric field gradients and quadrupole couplings", "method": {"name": "r²SCAN+U (U = 2.3 eV on Co)", "program": "dft", "known_error": "In our tests on 74 crystals, none a known magnet or with a U, 83 quadrupole couplings lay typically 10% from the measured ones, but small ones can be far off, and in four salts with nearly degenerate d orbitals Fe's Mössbauer splittings were mostly 1.6 to 3 times too large."}, "notes": ["The gradients are for atoms at rest. Vzz is the tensor's principal value of largest size. A coupling is the size of eQVzz/h, for the isotope's tabulated quadrupole moment Q (Stone, IAEA, INDC(NDS)-0833, 2021).", "Spin–orbit coupling is left out, which can move the gradients at and beside Pa. In our tests it moved some heavy elements' by next to nothing, and Bi's in Bi₂Se₃ by over half.", "The remaining notes are on the crystal's structure and ground state.", "Few compounds of Pa have been made, so a missing competing phase is likelier than usual.", "r²SCAN+U can choose the wrong magnetic order, or give one to a crystal that really has none."], "caution": "The crystal's structure or ground state is in some doubt; see the notes after the results.", "structure": {"cell": {"a": 4.839, "c": 4.751}, "sites": [["Co", "2c", "1/3", "2/3", 0], ["Pa", "1b", 0, 0, 0.5], ["O", "6k", 0.3595, 0, 0.2195]], "relaxed_in": "r²SCAN+U (U = 2.3 eV on Co)", "starting_structure": "a calculated one from the Alexandria database"}, "values": {"sites": {"Co": {"Vzz_1e21_V_per_m2": -5.3, "asymmetry": 0.21, "Vzz_axis": "at 47° to its shortest bond (to O)", "isotope": "59Co", "quadrupole_coupling_size_MHz": 53.8, "highest_NQR_line_MHz": 11.5}, "Pa": {"Vzz_1e21_V_per_m2": null}, "O": {"Vzz_1e21_V_per_m2": -8.04, "asymmetry": 0.07, "isotope": "17O", "quadrupole_coupling_size_MHz": 4.98, "highest_NQR_line_MHz": 1.49}}}, "ground_state": {"method": "r²SCAN+U", "program": "dft", "energy_above_hull_meV_per_atom": 107, "magnetic_order": "antiferromagnetic", "kind_of_order_is_decided_in_this_method": false}, "notes_on_the_results": {"notes": ["In 10²¹ V/m², Vzz comes out as −30.7 (asymmetry 0.33) at Pa. That isn't given as a value, since the f shell may be partly filled, and this calculation can't be relied on for which of its orbitals are filled.", "By Löwdin's projections, Co's d orbitals hold 7.19 electrons, and dxy + dx²−y² − (dxz + dyz)/2 − dz² is −0.17, with z along the axis of Vzz. These counts move charge from anions to cations, so they compare only between sites with like neighbours, and to about 0.03 electron. A positive imbalance makes Vzz more positive, but uneven p orbitals, which aren't counted, often outweigh it.", "The gradients are those of the magnetic state, whose order, uneven filling of the orbitals or slight distortion can give a site a gradient or an asymmetry that the structure's symmetry forbids. Where it makes a site's atoms differ, the largest is given. Vzz runs from −8.04 to −5.46 at O. An NQR line leaves out the hyperfine field of that order, which would split it.", "The remaining notes are on the crystal's structure and ground state.", "The magnetic order is undecided, since the lowest states are too close to rank with confidence.", "In its magnetic order, a distortion strains the crystal by up to 0.7% and shifts atoms by up to 0.03 Å, which is averaged out in the structure that is given.", "The electrons with a U may settle in several states, and this is the lowest that a search found in this cell.", "The ground state's band edges weren't searched for again with spin–orbit coupling, so its gap with that may be too wide.", "Where a spin is spread over several atoms, as here, the gap in r²SCAN+U was mostly from a tenth to nearly all of HSE06's in our tests."]}, "run_times": {"this_property": ["r²SCAN+U single point with electric field gradients (36 atoms, 384 k-points, spin-polarised): 4.9 min on 16 vCPUs (Intel Xeon).", "r²SCAN+U single point (36 atoms, 384 k-points, spin-polarised): 7.5 min on 16 vCPUs (Intel Xeon).", "Together these used 3.3 vCPU-hours."]}}